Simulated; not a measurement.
{"formula": "CuAlSSe", "space_group": "I-42d", "property": "random alloy", "of": {"alloy": "CuAl(S1-xSex)2", "x": 0.5}, "method": {"name": "r²SCAN on a special quasirandom cell of 112 atoms, at 0 K and without the entropy of mixing; the gap is HSE06's without spin–orbit coupling, self-consistent on one k-point, plus what a dense mesh adds in the end members, and with degenerate band edges averaged", "program": "The DFT code, and icet 4.0 for the arrangement", "known_error": "In our tests on 14 alloys of tetrahedral semiconductors, the gap (with spin–orbit coupling, where that was calculated) was on average 0.2 eV narrower than the measured one (mostly at low temperature); outside the nitrides the bowing was on average 0.1 eV off, and usually too small; and six alloys' interaction parameters lay on average 0.03 eV from those fitted to phase diagrams, usually above."}, "notes": ["The distances are means over each shared site's 4 nearest atoms.", "The formation energy is relative to fcc Cu, fcc Al, orthorhombic S₈ and trigonal Se.", "Coordinates of k are in the reciprocal axes of the conventional cell."], "structure": {"cell": {"a": 5.443, "c": 10.756}, "sites": [["Cu", "4a", 0, 0, 0], ["Al", "4b", 0, 0, 0.5], [{"S": 0.5, "Se": 0.5}, "8d", 0.2547, 0.25, 0.125]], "relaxed_in": "r²SCAN", "starting_structure": "one between the relaxed CuAlS2 and CuAlSe2, both begun in the structure of CuAlS2, which is a measured one from the Crystallography Open Database"}, "values": {"band_gap_eV": 2.67, "band_gap_with_spin_orbit_eV": 2.66, "gap_type": "direct", "valence_top_at": "Γ", "conduction_bottom_at": "Γ", "gaps_to_the_conduction_edge_at_other_points_eV": {"zone-boundary point k = (0, 0, 1)": 3.03}, "bowing_at_this_x_eV": 0.22, "end_members_gaps_in_this_structure_eV": {"CuAlS2": 3.16, "CuAlSe2": 2.28}, "mixing_energy_meV_per_atom": 8.1, "interaction_parameter_eV_per_shared_site": 0.065, "formation_energy_eV_per_atom": -0.854, "density_g_per_cm3": 4.2, "volume_Å3_per_atom": 19.92, "volume_above_vegards_law_percent": -0.1, "mean_nearest_neighbour_distances_Å": {"Cu–S": 2.3, "Cu–Se": 2.43, "Al–S": 2.28, "Al–Se": 2.39}}, "ground_state": {"method": "r²SCAN", "program": "dft", "energy_above_hull_meV_per_atom": 8}, "notes_on_the_results": {"notes": ["The structure is the supercell's average, in CuAlS2's symmetry, and the atoms lie up to 0.20 Å from its sites. A learned potential took the relaxation's first steps, and DFT finished it.", "Another structure of this formula, one from the Materials Project in space group I2_12_12_1, lies 1 meV per atom above the crystal, which counts as a tie, and has nearly the same volume."]}, "run_times": {"this_property": ["r²SCAN single point, 6 runs (8 atoms): from 9 s (75 k-points, spin-polarised) to 15 s (112 k-points) on 4 vCPUs (AMD EPYC), summing to 65 s.", "r²SCAN relaxation, 2 runs (8 atoms, 75 k-points, 4 steps): 9 to 10 s each on 4 vCPUs (AMD EPYC).", "r²SCAN relaxation (112 atoms, 2×2×2 k-mesh, 4 steps): 2.0 min on 16 vCPUs (AMD EPYC).", "r²SCAN single point with band energies, 6 runs (8 atoms): from 5 s (14 k-points, bands at 2 k-points) to 11 s (75 k-points, bands at 38 k-points) on 4 vCPUs (AMD EPYC), summing to 49 s.", "r²SCAN single point with band energies (112 atoms, 1 k-point, bands at 2 k-points): 31 s on 16 vCPUs (AMD EPYC).", "The learned potential PET-MAD, first guess at the structure, which DFT may not use (8 atoms): 13 s on 4 vCPUs (AMD EPYC).", "The learned potential PET-MAD, relaxations of the shaken end members, with the choice of their supercell (112 atoms): 81 s on 4 vCPUs (AMD EPYC).", "HSE06 single point with band energies, 4 runs (8 atoms, bands at 2 k-points): from 13 s (75 k-points) to 34 s (5×5×5 k-mesh) on 16 vCPUs (AMD EPYC), summing to 79 s.", "icet and the learned potential PET-MAD, search for a special quasirandom structure, and its relaxation to start DFT from (112 atoms): 34 s on 4 vCPUs (Intel Xeon).", "r²SCAN+SOC single point with band energies, 2 runs (8 atoms, 14 k-points, bands at 2 k-points): 12 to 18 s each on 4 vCPUs (AMD EPYC).", "HSE06 single point with unfolded bands (112 atoms, 1 k-point, bands at 2 k-points): 22 min on 32 vCPUs (AMD EPYC).", "Together these used 13 vCPU-hours.", "Its runs, timed or not, include those on its pure end members."]}}